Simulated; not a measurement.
{"formula": "Ta3Sn", "space_group": "Pm-3n", "property": "orbital make-up of the electronic states", "method": {"name": "r²SCAN, with Löwdin's projections of the states", "program": "our DFT code", "known_error": "In our tests on 61 crystals, our DFT code and VASP agreed within 0.05 eV on a centre and 1 point on a share nine times in ten, but another choice of orbitals often changes a share by 10 to 60% of itself, and typically moves a centre by 0.1 eV, or by 0.3 for an early metal's d and 0.7 for a metal's p."}, "notes": ["Our DFT code projects the states on free atoms' orbitals, made orthogonal by Löwdin's method, and our own script averages over energy, so counts and shares are approximate.", "A shell's centre is the mean energy of the middle 80% of its filled states, over all its element's atoms, and its marks are the means around their 10% and 90% points. Its count includes its share of the bonds, so a formally empty shell has one too.", "Energies are from the Fermi level, and states are counted down to −17 eV. A shell may have gaps between its marks, so its centre is a mean and needn't be a level. Weight in a distant band can pull a mark far out, and the centre too.", "Densities of states are of both spins, and are converged to about 5%, except beside narrow peaks and in dips. Those at the Fermi level are averaged over about 0.1 eV, so beside a steep edge they take in its tail.", "The rest of the states lies in shells that aren't named, such as most elements' outer s, or in no orbital, as between the atoms. Most metals' empty p shells aren't projected on, so their neighbours' counts and shares take in part of that weight.", "These states are calculated without spin–orbit coupling, which would split Sn 5p and Ta 5d."], "structure": {"cell": {"a": 5.293}, "sites": [["Ta", "6c", 0.25, 0, 0.5], ["Sn", "2a", 0, 0, 0]], "relaxed_in": "r²SCAN", "starting_structure": "a measured one from the Crystallography Open Database"}, "values": {"filled_shells": {"Ta 5d": {"electrons_per_atom": 4.1, "centre_eV": -1.89, "lower_mark_eV": -4.6, "upper_mark_eV": -0.3}, "Sn 5s": {"electrons_per_atom": 1.2, "centre_eV": -8.6, "lower_mark_eV": -9.6, "upper_mark_eV": -5.1}, "Sn 5p": {"electrons_per_atom": 3.0, "centre_eV": -3.58, "lower_mark_eV": -5.7, "upper_mark_eV": -1.1}}, "states_at_the_fermi_level_per_eV_per_atom": 1.21, "mean_states_per_eV_per_atom_in_ranges_from_the_fermi_level": {"−1.5 to 0 eV": 0.98, "−0.3 to 0 eV": 1.35, "0 to 0.3 eV": 0.71, "0 to 1.5 eV": 0.41}, "shares_at_the_fermi_level_percent": {"Ta 5d": 86, "Sn 5p": 4, "the rest": 9}, "states_at_the_fermi_level_per_eV_per_atom_of_its_element": {"Ta 5d": 1.38, "Sn 5s": 0.023, "Sn 5p": 0.21}}, "ground_state": {"method": "r²SCAN", "program": "our DFT code", "energy_above_hull_meV_per_atom": 0, "magnetic_order": "none"}, "notes_on_the_results": {"notes": ["Within 1.5 eV of the Fermi level the density of states, per eV and atom and averaged over about 0.1 eV, is highest (1.34) at −0.05 eV. It stays above half of that from −0.83 to +0.18 eV. Within 1.5 eV of the Fermi level it is lowest (0.20) at +0.55 eV."]}, "run_times": {"this_property": ["Our DFT code, r²SCAN single point with density of states (8 atoms, 7×7×7 k-mesh, 13×13×13 k-mesh for the density of states): 15 s on 4 vCPUs (AMD EPYC)."]}}